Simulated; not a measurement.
{"formula": "FeP2", "space_group": "Pnnm", "property": "point defect", "of": {"defect": "Si on P's site"}, "method": {"name": "HSE06 supercell at one k-point, with the atoms held where r²SCAN left them after a search in PBEsol, and corrected for its size", "program": "VASP 6.6.1, with our DFT code for the band gap and the permittivities, and pydefect 0.10.1 for the correction"}, "notes": ["Charges from +1 to −1 were calculated, in a supercell of 72 atoms whose images lie 9.9 Å apart. There, at one mean-value k-point, away from Γ, VASP relaxed nine defect structures with PBEsol, and then, with r²SCAN, the best at each charge that the defect held. A relaxation stops, often at its first step in the second functional, once it is predicted to gain under 4 meV more in the first or 8 meV in the second, and that gain is counted. One that runs out of steps may have up to 50 meV left. The size correction (after Kumagai and Oba) uses a static permittivity of 27 to 37 by axis.", "HSE06 may make the gap of a non-magnetic compound of Fe far too wide, as it does pyrite's by over 1 eV, so levels may lie nearer one edge or both than is given."], "caution": "Some of these results are doubtful; see the notes after them.", "values": {"host_band_gap_eV": 1.57, "stable_charges": null, "transition_levels": null}, "structure": {"cell": {"a": 4.928, "b": 5.633, "c": 2.718}, "sites": [["Fe", "2a", 0, 0, 0], ["P", "4g", 0.1713, 0.3692, 0]], "relaxed_in": "r²SCAN", "starting_structure": "a calculated one from the Materials Project"}, "ground_state": {"method": "r²SCAN", "program": "our DFT code", "energy_above_hull_meV_per_atom": 0, "magnetic_order": "none"}, "notes_on_the_results": {"notes": ["VASP then ran HSE06 on four of the defect's structures and on the perfect cell, with the atoms held. Those are the states that were stable in r²SCAN or might become so, and the hybrid hasn't tested any other charge. The valence-band top is the perfect cell's highest level, moved by r²SCAN's step from its k-point to the true top, and the gap of 1.6 eV is HSE06's by our DFT code.", "The defect seems to be neutral at every Fermi level, with no level found in the gap. No positive state was found to be stable in the gap. No negative state was found to be stable in the gap (though the crossing (0/−1) lies only 0.36 eV inside the conduction band).", "Counting from the valence-band top, the study from r²SCAN's energies, in the same gap, has (+1/0) at 0.41 eV; (0/−1) at 0.69 eV.", "At a charge of 0, with one unpaired electron, it has 3 Fe at 2.29 Å and 3 P at 2.30 to 2.68 Å, where P had 3 Fe at 2.24 Å and 3 P at 2.24 to 2.72 Å.", "At a charge of 0 the host's own atoms have taken moments in the hybrid, which the runs without spin lack. That can make it far too stable, so these levels and energies can't be trusted. Not every starting structure settled in the search for a distortion that traps a hole at a charge of −1, so a lower state at a charge of 0 may have been missed.", "In our runs such a defect very seldom keeps an odd electron at every Fermi level, so another stable charge and its level may well have been missed. Only the nearest neighbours are listed, so longer bonds may be left out.", "The remaining notes are on the crystal's structure and ground state.", "At its size, the gap in r²SCAN is typically 20 to 40% too narrow, by our tests, and can be under half the real one."], "on_the_method": {"known_error": "Only two deep acceptors' levels were checked, which were 0.06 and 0.13 eV deeper than measured."}}, "run_times": {"this_property": ["Our DFT code, r²SCAN single point (6 atoms, 108 k-points): 5 s on 4 vCPUs (AMD EPYC).", "Our DFT code, HSE06 single point with band energies (6 atoms, 250 k-points, bands at 5 k-points): 66 s on 16 vCPUs (AMD EPYC).", "Our DFT code, r²SCAN single point with band energies (6 atoms, 270 k-points, bands at 4 k-points): 5 s on 4 vCPUs (AMD EPYC).", "Our DFT code, r²SCAN DFPT Γ-point phonons, permittivity and Born charges with their ground state (6 atoms, 320 k-points, further k-points of its own for the field's response): 24 s on 16 vCPUs (AMD EPYC).", "pydefect, finite-size charge corrections, 21 runs: 1 to 3 s each on 4 vCPUs, summing to 48 s.", "Its runs, timed or not, include those on the perfect crystal, and the semilocal search for the defect's structures."]}}